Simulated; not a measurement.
{"formula": "La6RhIn2", "space_group": "P-62m", "property": "electric field gradients and quadrupole couplings", "method": {"name": "r²SCAN", "program": "dft", "known_error": "These runs use the DFT code's usual PAW data, as the ground state did."}, "notes": ["The gradients are for atoms at rest. Vzz is the tensor's principal value of largest size. A coupling is the size of eQVzz/h, for the isotope's tabulated quadrupole moment Q (Stone, IAEA, INDC(NDS)-0833, 2021). A site's number counts its element's sites in the structure's order.", "Spin–orbit coupling is left out, which can move the gradients at and beside In. In our tests it moved some heavy elements' by next to nothing, and Bi's in Bi₂Se₃ by over half.", "The remaining notes are on the crystal's structure and ground state.", "r²SCAN can give a metal moments that are too large, or that the real one lacks, and can choose the wrong order."], "caution": "Some of these results are doubtful; see the notes after them.", "structure": {"cell": {"a": 9.167, "c": 3.952}, "sites": [["La", "3f", 0.4042, 0, 0], ["La", "3g", 0.7643, 0, 0.5], ["Rh", "1a", 0, 0, 0], ["In", "2d", "1/3", "2/3", 0.5]], "relaxed_in": "r²SCAN", "starting_structure": "a calculated one from the Alexandria database"}, "values": {"sites": {"La1": {"Vzz_1e21_V_per_m2": 10.4, "asymmetry": 0.07, "isotope": "139La", "quadrupole_coupling_size_MHz": 51.8, "highest_NQR_line_MHz": 11.1}, "La2": {"Vzz_1e21_V_per_m2": 6.24, "asymmetry": 0.68, "isotope": "139La", "quadrupole_coupling_size_MHz": 31.1, "highest_NQR_line_MHz": 6.33}, "Rh": {"Vzz_1e21_V_per_m2": 14.0, "asymmetry": 0.16}, "In": {"Vzz_1e21_V_per_m2": 15.7, "asymmetry": 0.04, "Vzz_axis": "along c", "isotope": "115In", "quadrupole_coupling_size_MHz": 293, "highest_NQR_line_MHz": 48.9}}}, "ground_state": {"method": "r²SCAN", "program": "dft", "energy_above_hull_meV_per_atom": 40, "magnetic_order": "antiferromagnetic", "kind_of_order_is_decided_in_this_method": false}, "notes_on_the_results": {"notes": ["By Löwdin's projections in the DFT code, In's p orbital along the axis of Vzz holds 0.66 electrons, and the two across it 0.84 each on average. These counts move charge from anions to cations, so they compare only between sites with like neighbours, and to about 0.03 electron. In our tests an imbalance of under 0.2 electron followed the gradient poorly.", "At La1, La2 and Rh, a coarser mesh of k-points may change the gradient by up to a quarter, or by 0.04 × 10²¹ V/m² where it is small.", "The gradients are those of the magnetic state, whose order, uneven filling of the orbitals or slight distortion can give a site a gradient or an asymmetry that the structure's symmetry forbids. Where it makes a site's atoms differ, the largest is given. Vzz runs from +5.63 to +6.24 at La2. An NQR line leaves out the hyperfine field of that order, which would split it.", "The remaining notes are on the crystal's structure and ground state.", "The magnetic order is undecided, since the lowest states are too close to rank with confidence.", "In its magnetic order, a distortion shifts atoms by up to 0.02 Å, which is averaged out in the structure that is given."]}, "run_times": {"this_property": ["r²SCAN single point with electric field gradients (18 atoms, 330 k-points, spin-polarised): 15 min on 16 vCPUs (Intel Xeon).", "r²SCAN single point with electric field gradients on a coarser k-mesh as a check (18 atoms, 180 k-points, spin-polarised): 8.2 min on 16 vCPUs (Intel Xeon).", "r²SCAN single point, 2 runs (18 atoms, 234 k-points, spin-polarised): 5.2 to 15 min each on 16 vCPUs (AMD EPYC).", "Together these used 12 vCPU-hours."]}}